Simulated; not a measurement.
{"formula": "WMoTe3Se", "space_group": "P3m1", "property": "band gap", "method": {"name": "HSE06, without phonons or spin–orbit coupling, but for the values that name the coupling", "program": "dft", "known_error": "In our tests on 27 semiconductors to which it gave under 1 eV, HSE06 missed the measured gap by 0.2 eV on average."}, "notes": ["The change that spin–orbit coupling makes to the gap is from HSE06 made self-consistent with it.", "The gap with the coupling is the one to compare with measurement.", "In our tests on 16 gaps under 4 eV, HSE06 with the coupling was 0.2 eV narrower than measured on average, and it can be 1 eV narrower in an ionic crystal.", "The remaining notes are on the crystal's structure and ground state.", "The ground state's two gaps alone don't show whether spin–orbit coupling has inverted the bands."], "caution": "Some of these results are doubtful; see the notes after them.", "values": {"band_gap_eV": 0.65, "gap_type": "direct", "valence_top_at": "K", "conduction_bottom_at": "K", "least_direct_gap_eV": 0.65, "band_gap_with_spin_orbit_eV": 0.32, "least_direct_gap_with_spin_orbit_eV": 0.32}, "structure": {"cell": {"a": 3.474, "c": 27.92}, "sites": [["W", "1a", 0, 0, 0], ["W", "1b", "1/3", "2/3", 0.2434], ["Mo", "1a", 0, 0, 0.5001], ["Mo", "1b", "1/3", "2/3", 0.7566], ["Te", "1a", 0, 0, 0.1781], ["Te", "1a", 0, 0, 0.3088], ["Te", "1a", 0, 0, 0.6914], ["Te", "1a", 0, 0, 0.8217], ["Te", "1b", "1/3", "2/3", 0.4349], ["Te", "1b", "1/3", "2/3", 0.5653], ["Se", "1b", "1/3", "2/3", 0.0576], ["Se", "1b", "1/3", "2/3", 0.9424]], "relaxed_in": "r²SCAN+rVV10", "starting_structure": "a calculated one from the Alexandria database"}, "ground_state": {"method": "r²SCAN+rVV10", "program": "dft", "energy_above_hull_meV_per_atom": 34, "band_gap_eV": 0.42, "band_gap_with_spin_orbit_eV": 0.17, "magnetic_order": "none"}, "notes_on_the_results": {"notes": ["In so narrow a gap the coupling may have inverted the bands, which this calculation doesn't check."]}, "run_times": {"this_property": ["HSE06 single point with band energies, 2 runs (12 atoms): 57 s (49 k-points, bands at 6 k-points) and 78 s (64 k-points, bands at 5 k-points) on 16 vCPUs (AMD EPYC).", "HSE06 single point, 2 runs (12 atoms): 30 s (49 k-points) and 43 s (64 k-points) on 16 vCPUs (AMD EPYC).", "HSE06+SOC single point with band energies, 2 runs (12 atoms, 49 k-points): 2.8 min (bands at 1 k-point) and 3.6 min (bands at 4 k-points) on 32 vCPUs (AMD EPYC).", "Together these used 4.4 vCPU-hours."]}}